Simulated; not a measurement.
{"formula": "MoZnGa2", "space_group": "I4/mmm", "property": "electric field gradients and quadrupole couplings", "method": {"name": "r²SCAN", "program": "dft", "known_error": "In our tests on 74 crystals, 83 quadrupole couplings of various elements lay typically 10% from the measured ones, and within 25% four times in five, though small ones can be far off."}, "notes": ["The gradients are for atoms at rest. Vzz is the tensor's principal value of largest size. A coupling is the size of eQVzz/h, for the isotope's tabulated quadrupole moment Q (Stone, IAEA, INDC(NDS)-0833, 2021)."], "caution": "Some of these results are doubtful; see the notes after them.", "structure": {"cell": {"a": 3.738, "c": 8.341}, "sites": [["Mo", "2a", 0, 0, 0], ["Zn", "2b", 0, 0, 0.5], ["Ga", "4d", 0, 0.5, 0.25]], "relaxed_in": "r²SCAN", "starting_structure": "a guess, made by putting other elements into another crystal's structure, and relaxing or resizing it with learned potentials"}, "values": {"sites": {"Mo": {"Vzz_1e21_V_per_m2": -10.1, "asymmetry": 0.0, "isotope": "95Mo", "quadrupole_coupling_size_MHz": 5.37, "highest_NQR_line_MHz": 1.61}, "Zn": {"Vzz_1e21_V_per_m2": 7.38, "asymmetry": 0.0, "isotope": "67Zn", "quadrupole_coupling_size_MHz": 21.8, "highest_NQR_line_MHz": 6.53}, "Ga": {"Vzz_1e21_V_per_m2": -5.16, "asymmetry": 0.0, "Vzz_axis": "along c", "isotope": "69Ga", "quadrupole_coupling_size_MHz": 21.3, "highest_NQR_line_MHz": 10.7}}}, "ground_state": {"method": "r²SCAN", "program": "dft", "energy_above_hull_meV_per_atom": 2, "magnetic_order": "none"}, "notes_on_the_results": {"notes": ["By Löwdin's projections, Ga's p orbital along the axis of Vzz holds 0.98 electrons, and the two across it 0.73 each on average. These counts move charge from anions to cations, so they compare only between sites with like neighbours, and to about 0.03 electron. In our tests such counts followed large changes of a gradient, but not always those of about 10%.", "At Mo and Zn, a coarser mesh of k-points may change the gradient by up to a quarter, or by 0.04 × 10²¹ V/m² where it is small."]}, "run_times": {"this_property": ["r²SCAN single point with electric field gradients (4 atoms, 18,000 k-points): 17 s on 16 vCPUs (AMD EPYC).", "r²SCAN single point with electric field gradients (4 atoms, 6,912 k-points): 20 s on 4 vCPUs (AMD EPYC).", "r²SCAN single point (4 atoms, 3,888 k-points): 18 s on 4 vCPUs (AMD EPYC).", "Together these used 7.1 vCPU-minutes."]}}